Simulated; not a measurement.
{"formula": "CoAl2O4", "space_group": "Fd-3m", "property": "lattice thermal conductivity", "of": {"temperature_K": 600}, "method": {"name": "the phonons' Boltzmann equation with three-phonon, four-phonon and isotope scattering but none by spins, and wave-like tunnelling between branches, on forces from r²SCAN+U", "program": "The DFT code, phono3py 4.13 and FourPhonon 1.3, with our own scripts for the force constants", "known_error": "In our test of r²SCAN near 300 K on 44 crystals that are bonded in three dimensions, it lay typically 13% above single crystals' measured values and 50% above polycrystals', and one in ten was off by a factor of 2. None of those was a metal or a magnet, or held hydrogen."}, "notes": ["The crystal is taken as perfectly ordered, and any mixing of its elements on one kind of site, as in a solid solution, would usually lower the conductivity, and greatly if their masses differ widely.", "The conductivity is a mean over directions, for the perfect lattice as it is at 0 K, whether or not that survives to this temperature.", "The force constants were fitted to the forces in 44 randomly displaced supercells, with Born charges found by perturbation theory with PBEsol+U, on the crystal as relaxed in that, with a U of 3.32 eV on Co.", "The forces are those of the antiferromagnetic state that was calculated, at 0 K. Heat that the spins carry is left out, and so is their scattering of phonons. That scattering would lower the lattice's part, above all where the spins are disordered. In our test at 300 K, MnF₂, MnO and MnTe, and NiO and Fe₂O₃ with a U, came out at 0.7 to 1.4 times their measured conductivities, but Cr₂O₃ at 3.4 times.", "The strongest bonds set the cubic forces' share, which says little of a loosely held atom.", "The carriers' medians are weighted by the heat that each mode carries, and that of the free path needn't be the product of the other two. These medians follow whichever modes still carry the heat, so more scattering can raise them.", "Branches are counted from the lowest at each wavevector.", "The phonons' mesh has 729 wavevectors, and a listed mode's share of the heat is that of all its equivalent wavevectors together. The modes nearest Γ also stand for the longer waves that the mesh misses, so their shares, and those of the lowest frequencies, depend on the mesh.", "Tunnelling between branches is in the conductivity, and is left out of the shares of the heat and of the medians.", "The grains' walls are taken to scatter every phonon.", "The heat capacity and the diffusivity too are the vibrations' alone.", "Wavevectors q are in the reciprocal axes of the conventional cell.", "The remaining notes are on the crystal's structure and ground state.", "In our tests on oxides, the gap in r²SCAN with a U missed measured ones by 0.5 eV on average, and was about as often too wide as too narrow.", "r²SCAN+U can choose the wrong magnetic order, or give one to a crystal that really has none."], "structure": {"origin_choice": 2, "cell": {"a": 8.107}, "sites": [["Co", "8a", 0.125, 0.125, 0.125], ["Al", "16d", 0.5, 0.5, 0.5], ["O", "32e", 0.2647, 0.2647, 0.2647]], "relaxed_in": "r²SCAN+U (U = 2.3 eV on Co)", "starting_structure": "a calculated one from the Materials Project"}, "values": {"conductivity_W_per_m_K": 13, "isotopically_pure_conductivity_W_per_m_K": 13, "conductivity_in_100_nm_grains_W_per_m_K": 9.4, "frequency_below_which_heat_is_carried_in_100_nm_grains_cm-1": {"50%": 134, "90%": 400}, "percent_of_heat_by_the_lowest_three_branches_in_100_nm_grains": 66, "lattice_thermal_diffusivity_mm2_per_s": 3.3, "isochoric_heat_capacity_MJ_per_m3_K": 3.91, "heat_carriers": {"median_free_path_nm": 29, "median_speed_km_per_s": 4.4, "median_lifetime_ps": 6.0, "percent_of_heat_capacity_that_carries_half_the_heat": 1.0}, "frequency_below_which_heat_is_carried_cm-1": {"50%": 113, "90%": 334}, "percent_of_heat_by_frequency_cm-1": {"0 to 50": 9, "50 to 100": 31, "100 to 150": 30, "150 to 200": 7, "200 to 250": 2, "250 to 300": 6, "300 to 350": 6, "350 to 400": 2, "400 to 450": 2, "over 450": 5}, "percent_of_heat_by_branch": {"1": 25, "2": 29, "3": 22, "4": 1, "5": 1, "6": 1, "7 to 42": 22}, "modes_that_carry_the_most_heat": [{"branch": 3, "at": "q = (1/9, 1/9, 1/9)", "equivalent_wavevectors": 8, "frequency_cm-1": 74, "speed_km_per_s": 9.2, "lifetime_ps": 17, "percent_of_heat": 7.3}, {"branch": 3, "at": "q = (1/3, 1/9, 1/9)", "equivalent_wavevectors": 24, "frequency_cm-1": 129, "speed_km_per_s": 7.8, "lifetime_ps": 6.0, "percent_of_heat": 4.0}, {"branch": 2, "at": "q = (1/9, 1/9, 1/9)", "equivalent_wavevectors": 8, "frequency_cm-1": 35, "speed_km_per_s": 4.3, "lifetime_ps": 40, "percent_of_heat": 3.8}, {"branch": 1, "at": "q = (1/9, 1/9, 1/9)", "equivalent_wavevectors": 8, "frequency_cm-1": 35, "speed_km_per_s": 4.3, "lifetime_ps": 40, "percent_of_heat": 3.8}, {"branch": 3, "at": "q = (2/9, 2/9, 0)", "equivalent_wavevectors": 12, "frequency_cm-1": 113, "speed_km_per_s": 8.0, "lifetime_ps": 8.3, "percent_of_heat": 3.2}, {"branch": 3, "at": "q = (2/9, 0, 0)", "equivalent_wavevectors": 6, "frequency_cm-1": 74, "speed_km_per_s": 8.0, "lifetime_ps": 14, "percent_of_heat": 3.1}, {"branch": 1, "at": "q = (1/3, 1/9, 1/9)", "equivalent_wavevectors": 24, "frequency_cm-1": 71, "speed_km_per_s": 5.2, "lifetime_ps": 10, "percent_of_heat": 3.0}, {"branch": 2, "at": "q = (1/3, 1/9, 1/9)", "equivalent_wavevectors": 24, "frequency_cm-1": 76, "speed_km_per_s": 4.8, "lifetime_ps": 12, "percent_of_heat": 3.0}], "heat_capacity_weighted_anharmonic_linewidth_percent_of_frequency": 1.9, "cubic_forces_at_classical_thermal_displacements_percent_of_harmonic": 18, "four_phonon_percent_of_heat_carrying_phonons_scattering": 6, "tunnelling_percent_of_conductivity": 9}, "ground_state": {"method": "r²SCAN+U", "program": "dft", "energy_above_hull_meV_per_atom": 0, "magnetic_order": "antiferromagnetic"}, "notes_on_the_results": {"notes": ["The conductivity would be 6% higher without four-phonon scattering, and unchanged in the relaxation-time approximation.", "Our own correction for the longest sound waves, which phono3py's mesh samples poorly, gives 11% of the conductivity.", "Tunnelling isn't calculated again for the mean values without four-phonon scattering, with one isotope of each element and in grains, but is held at 1.1 W/(m K).", "By the fitted force constants, the lowest optical mode at Γ is 205 cm⁻¹, with 91% of its kinetic energy on Co; and the lowest mode of the waves that double the cell, at L, is 120 cm⁻¹, moving the atoms mostly across the wavevector, with 37% of its kinetic energy on Co, 33% on O and 30% on Al.", "A separate calculation of its harmonic spectrum, by frozen waves, found no imaginary mode at its own wavevectors."]}, "run_times": {"this_property": ["Drawing of randomly displaced supercells: 1 s on 4 vCPUs (AMD EPYC).", "r²SCAN+U single point, 48 runs (spin-polarised): from 9 s (42 atoms, 9 k-points) to 32 s (70 atoms, 12 k-points) on 16 vCPUs (AMD EPYC), summing to 16 min.", "PBEsol+U single point, 5 runs (14 atoms, spin-polarised): from 4 s to 9 s (both of those: 4×4×4 k-mesh) on 4 vCPUs, summing to 30 s.", "PBEsol+U search for the lowest filling of the orbitals, 2 runs (14 atoms, 16 k-points, spin-polarised, light settings): 1 to 7 s each on 4 vCPUs.", "PBEsol+U relaxation (14 atoms, 4×4×4 k-mesh, spin-polarised, 4 steps): 8 s on 4 vCPUs (Intel Xeon Platinum 8488C).", "PBEsol+U single point with band energies, 2 runs (14 atoms, 7×7×7 k-mesh, spin-polarised): 8 s (bands at 34 k-points) and 13 s (bands at 13 k-points) on 16 vCPUs (Intel Xeon).", "PBEsol+U single point with band energies (14 atoms, 7×7×7 k-mesh, bands at 20 k-points, spin-polarised): 8 s on 4 vCPUs (AMD EPYC).", "PBEsol+U DFPT permittivity and Born charges with their ground state (14 atoms, 4×4×4 k-mesh, 4×4×4 k-mesh for the field's response in a reduced basis, 8×8×8 k-mesh for the sum of the electric susceptibility, spin-polarised): 93 s on 4 vCPUs (AMD EPYC).", "phono3py and FourPhonon, phonon Boltzmann transport with three-phonon scattering and randomly sampled four-phonon processes, after a fit of force constants to given forces (14 atoms, 729 three-phonon q-points): 91 s on 16 vCPUs (AMD EPYC).", "Together these used 5.0 vCPU-hours."]}}